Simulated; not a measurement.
{"formula": "CsTlZrF6", "space_group": "P312", "property": "relaxed structure and formation energy", "method": {"name": "r²SCAN", "program": "our DFT code", "known_error": "On oxides and halides in our tests, it missed measured formation enthalpies by 0.07 eV per atom and volumes by 1% on average. Its competing phases and elements may have used any of our builds. Put on one zero, their energies agreed within 0.13 meV per atom in nine of ten, but about one magnetic run in fifty ended in another state."}, "notes": ["A learned potential took the relaxation's first steps, and DFT finished it. No distortion of lower symmetry was looked for, except any that an order of spins or orbitals brings, so the crystal may be unstable against one.", "The values with spin–orbit coupling rest on a further run, with no atom moved. All the others leave it out. In our tests on six compounds, our DFT code and VASP differed by 0.01 eV per atom on average in the coupling's effect on the formation energy.", "The hull is built from a list of measured and predicted phases of these elements, in the same method. Most of those were relaxed by a learned potential and then loosely by DFT, which in a few left the potential's cell as it was.", "In our tests the cohesive energies of 22 transition metals missed by 0.4 eV per atom on average, and a compound carries its elements' errors in proportion.", "Without spin–orbit coupling, which lowers free atoms of Tl, Pb, Bi and Po, the cohesive energy is too high.", "The formation energy is relative to bcc Cs, hcp Tl, ω-Zr (lower in r²SCAN than its usual form) and F₂ molecules.", "Our list of phases has no other structure of this formula, so none was compared.", "The gap of a halide in r²SCAN is typically 25 to 35% too narrow, by our tests.", "With spin–orbit coupling a gap in r²SCAN is usually too narrow, so it needn't be nearer the real one than the gap without."], "values": {"formation_energy_eV_per_atom": -3.376, "energy_above_hull_meV_per_atom": 51, "cohesive_energy_eV_per_atom": 4.9, "band_gap_eV": 5.55, "gap_is_direct": false, "least_direct_gap_eV": 5.7, "density_g_per_cm3": 4.21, "volume_Å3_per_atom": 23.76, "magnetic_order": "none", "formation_energy_with_spin_orbit_eV_per_atom": -3.354, "band_gap_with_spin_orbit_eV": 5.3, "least_direct_gap_with_spin_orbit_eV": 5.42, "dimensions_of_bonding": 3, "is_polar": false, "nearest_neighbours_Å": {"Zr–F": 2.02, "Tl–F": 2.76, "Cs–F": 3.04}, "neighbours": {"Cs": "6 F at 3.04 Å [CsF₆ octahedron, angles 76 to 101°]", "Tl": "6 F at 2.76 Å", "Zr": "6 F at 2.02 Å [ZrF₆ octahedron]", "F": "1 Zr at 2.02 Å, 1 Tl at 2.76 Å and 1 Cs at 3.04 Å"}, "shortest_distances_of_other_pairs_Å": {"Tl–Zr": 3.84}, "lowest_mixture_of_other_formulas": [{"formula": "Cs2ZrF6", "space_group": "P-3m1", "share_of_atoms": 0.5, "formation_energy_eV_per_atom": -3.694, "structure_is_from": "the Materials Project"}, {"formula": "Tl2ZrF6", "space_group": "C2/c", "share_of_atoms": 0.5, "formation_energy_eV_per_atom": -3.16, "structure_is_by_analogy": true}], "energy_above_that_mixture_meV_per_atom": 51}, "structure": {"cell": {"a": 6.649, "c": 5.585}, "sites": [["Cs", "1a", 0, 0, 0], ["Tl", "1d", "1/3", "2/3", 0.5], ["Zr", "1f", "2/3", "1/3", 0.5], ["F", "6l", 0.4162, 0.0797, 0.7022]], "relaxed_in": "r²SCAN", "before_relaxation": {"source": "a calculated one from the Alexandria database", "space_group": "P312", "cell": {"a": 6.751, "c": 5.544}, "sites": [["Cs", "1a", 0, 0, 0], ["Tl", "1d", "1/3", "2/3", 0.5], ["Zr", "1f", "2/3", "1/3", 0.5], ["F", "6l", 0.4159, 0.0792, 0.7057]]}}, "notes_on_the_results": {"notes": ["Through its 6 F, Tl shares edges with 3 Zr. Through its 6 F, Zr shares edges with 3 Tl. That count leaves out Cs.", "No moments survive from a start with parallel spins.", "The band gap is indirect, from a point near k = (0.33, 0.33, 0.44) to A. The least direct gap lies at A. Here k is in the reciprocal axes of the conventional cell."]}, "run_times": {"relaxation_and_ground_state": ["The learned potential PET-MAD, first guess at the structure, which DFT may not use (9 atoms): 15 s on 4 vCPUs (AMD EPYC).", "Our DFT code, r²SCAN single point, 2 runs (9 atoms): 7 s (4×4×4 k-mesh, spin-polarised) and 8 s (36 k-points) on 4 vCPUs.", "Our DFT code, r²SCAN relaxation (9 atoms, 4×4×4 k-mesh, 7 steps): 11 s on 4 vCPUs (AMD EPYC).", "Our DFT code, r²SCAN relaxation (9 atoms, 252 k-points, 2 steps): 9 s on 16 vCPUs (Intel Xeon).", "Our DFT code, r²SCAN single point with band energies, 3 runs (9 atoms, 4×4×4 k-mesh): from 12 s (bands at 22 k-points) to 18 s (bands at 57 k-points) on 4 vCPUs (Intel Xeon), summing to 44 s.", "Our DFT code, r²SCAN+SOC single point with band energies (9 atoms, 36 k-points, bands at 11 k-points): 22 s on 4 vCPUs (Intel Xeon).", "Our DFT code, r²SCAN+SOC single point with band energies (9 atoms, 36 k-points, with a search for the band edges over many further k-points): 8 s on 16 vCPUs (Intel Xeon).", "Together these used 12 vCPU-minutes."]}}